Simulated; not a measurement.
{"formula": "Sr2PdIn3", "space_group": "P6_3/mmc", "property": "Bader charges", "method": {"name": "r²SCAN, with Bader's analysis of the density", "program": "our DFT code", "known_error": "In our tests on over 100 crystals, our DFT code's and VASP's mean charges of an element differed by 0.01 e in the median, and by about 0.3 e at most, in perchlorates, where our DFT code's match a calculation with all the electrons."}, "notes": ["A Bader charge is not an oxidation state: in a salt it's usually smaller, and in an alloy it also counts how the atoms share the space.", "Our own script averages the atoms' charges, and gives any maximum of the density on a bond between two like atoms of a non-metal or metalloid to those atoms.", "Electrons between the atoms, as in an electride, count as an atom's unless the density has a maximum there."], "caution": "The crystal's structure or ground state is in some doubt; see the notes after the results.", "structure": {"cell": {"a": 6.181, "c": 9.466}, "sites": [["Sr", "4f", "1/3", "2/3", 0.0565], ["Pd", "2a", 0, 0, 0], ["In", "6h", 0.8384, 0.6768, 0.25]], "relaxed_in": "r²SCAN", "starting_structure": "a calculated one from the Alexandria database"}, "values": {"mean_charges_e": {"Sr": 1.29, "Pd": -1.05, "In": -0.51}, "mean_basin_volumes_Å3": {"Sr": 20.7, "Pd": 27.4, "In": 29.3}}, "ground_state": {"method": "r²SCAN", "program": "our DFT code", "energy_above_hull_meV_per_atom": 68, "magnetic_order": "none"}, "notes_on_the_results": {"notes": ["The remaining notes are on the crystal's structure and ground state.", "Another structure of this formula, one from Alexandria in space group Cm, lies 45 meV per atom below the crystal."]}, "run_times": {"this_property": ["Our DFT code, r²SCAN single point with Bader charges (12 atoms, 384 k-points): 38 s on 4 vCPUs (Intel Xeon)."]}}